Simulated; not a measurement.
{"formula": "NaAg3S2", "space_group": "Fd-3m", "property": "band gap", "method": {"name": "HSE06, without phonons or spin–orbit coupling, but for the values that name the coupling", "program": "dft", "known_error": "In our tests on 80 compounds of Cu or Ag, HSE06 missed the measured gap by 0.35 eV on average, and was usually too narrow."}, "caution": "The crystal's structure or ground state is in some doubt; see the notes after the results.", "structure": {"origin_choice": 2, "cell": {"a": 12.407}, "sites": [["Na", "16c", 0, 0, 0], ["Ag", "48f", 0.4534, 0.125, 0.125], ["S", "32e", 0.2359, 0.2359, 0.2359]], "relaxed_in": "r²SCAN", "starting_structure": "a measured one from the Crystallography Open Database"}, "values": {"band_gap_eV": 1.95, "gap_type": "direct", "valence_top_at": "Γ", "conduction_bottom_at": "Γ", "least_direct_gap_eV": 1.95, "band_gap_with_spin_orbit_eV": 1.95}, "ground_state": {"method": "r²SCAN", "program": "dft", "energy_above_hull_meV_per_atom": 0, "band_gap_eV": 1.44, "magnetic_order": "none"}, "notes_on_the_results": {"notes": ["Spin–orbit coupling doesn't change the gap in r²SCAN on this structure, and so is taken not to change HSE06's.", "The remaining notes are on the crystal's structure and ground state.", "Learned potentials relaxed some other structures of this formula and put them higher, and DFT didn't calculate them, so one may still be lower."]}, "run_times": {"this_property": ["HSE06 single point with band energies (24 atoms, 3×3×3 k-mesh, bands at 3 k-points): 58 s on 16 vCPUs (AMD EPYC).", "r²SCAN+SOC single point with band energies (24 atoms, 3×3×3 k-mesh, with a search for the band edges over many further k-points): 20 s on 16 vCPUs (AMD EPYC).", "Together these used 21 vCPU-minutes.", "Of these, the runs added for a study of the band edges with spin–orbit coupling (methods run: r²SCAN+SOC) used 5.3 vCPU-minutes.", "A calculation may also rest on runs that weren't added for it."]}}